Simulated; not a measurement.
{"subject": "A step of wet etching: the Hf–O bond of Hf(OH)₃–OHf(OH)₃, attacked in water by HF₂⁻, with 1 further water molecule", "context": "The cluster is a free molecule that stands for one site of HfO₂, with no lattice to hold it. A metal starts with at most four neighbours here, fewer than it has in many solids, and so may react far more easily than its film. Its levels include its uptake of water, which is taken to be fast, so they aren't like for like with a nonmetal's. It can take up only the case's own few waters, which it shares with any second metal, so it may still have too few. The etchant is met in buffered and dilute HF. Clusters and etchants are crossed systematically, so this needn't be a workable etch, and one step's rate isn't a film's etch rate.", "cluster_smiles": "[OH][Hf]([OH])([OH])[O:2][Hf:1]([OH])([OH])[OH]", "etchant_smiles": "[F-:3].F", "numbered_atoms": "1 is the centre, 2 leaves it, and 3 or an atom like it attacks. Protons on N, O, S and halogens are free to move, so the names are of the starting forms.", "total_charge": -1, "method": {"search": "A learned potential (OrbMol-v2), with a correction for the solvent that we fitted to DFT, searched at random for the complexes, intermediates and saddles, with protons passing directly or by way of the other molecules. It kept only paths on which the named etchant breaks the named bond, though a water may bind the centre too, and which leave the cluster's other bonds whole. So an attack by another of the molecules, on another bond or on a capping group may be faster. It also left out structures with a further bridge to a metal, which can be much lower. Most of that search ran on a quicker network that we taught to copy the potential, which then refined the lowest. A second search tried more of the waters on each metal, and other ways of sharing them and their protons, at the minima and saddles of the likelier paths, and a third did so again at those that then seemed to decide the barrier. DFT converged those that seemed clearly lower, and ωB97M-V chose among them. B3LYP-D4 binds each of a metal's ligands about 10 kJ/mol more weakly than ωB97M-V. That, and its liking for H₃O⁺, were then allowed for in choosing those forms, the paths and the side wells. All structures are closed shells, so no path by way of radicals, or of the solid's own electrons and holes, was searched.", "structures_and_vibrations": "B3LYP-D4 in PySCF, in a C-PCM continuum of water with SMD's radii (but at least 2 Å for metals), then converged the lowest candidates, followed each saddle downhill to both its ends by relaxations in short steps, and gave the vibrations, by differences of its forces. Its basis is def2-SVP on H to F, and def2-TZVP on heavier atoms without the main groups' f functions, with diffuse functions on N, chalcogens and halogens. Every structure, vibration and energy here is from DFT or beyond. ", "energies": "Final energies are single points by PySCF, in the def2-TZVPD basis with density fitting, in SMD's continuum of water at 25 °C, with SMD18's radii for Br and I and at least 2 Å for each metal. Elements past Kr have def2's scalar-relativistic core potentials, and there is no other relativity, no spin–orbit coupling and no counterpoise correction. The second continuum is C-PCM, with 1.2 times the van der Waals radii (1.32 Å for H, and at least 2.4 Å for metals) and no surface tensions. The values in a vacuum are on the same structures. There most ions with two or more negative charges don't bind their last electrons, which only the basis holds in. CCSD(T) is a composite estimate of its basis limit in a vacuum, with ωB97M-V's solvation energy added: Hartree–Fock in quadruple zeta, MP2's correlation extrapolated from triple and quadruple zeta (both by PySCF), and Psi4's DLPNO-CCSD(T) less its local MP2 in triple zeta, with its normal cut-offs, but for a tight one on pairs and looser ones on triples. The bases are jun-cc-pV(n+d)Z for H, B to F and Al to Cl, cc-pwCVnZ for the d block, and aug-cc-pwCVnZ less its highest diffuse shell for the heavier p block, with core potentials from Cu on. The d block's outer cores and the heavier p block's d shells are correlated, and other cores are frozen. On 14 small reactions of ours, the local approximation was 0.014 eV (0.6% of their mean size) from canonical CCSD(T) on average, and at most 0.04 eV (3%), and bound every complex a little too weakly.", "charges_and_bond_orders": "Charges, Wiberg's bond orders (both in intrinsic atomic orbitals) and frontier levels are ωB97M-V's in SMD. Atoms are numbered by their lines in that point's own structure, and angles are in degrees.", "free_energies": "A free energy adds to each method's energy the zero-point and thermal terms of a rigid rotor and harmonic oscillator, with Grimme's free-rotor entropy for soft modes, at 1 mol/L. Each state is the lowest arrangement that was found for it, with no symmetry number or entropy of conformers, so values are for one bond. Changes of conformer and of hydrogen bonds, the moves of protons away from an intermediate's centre or within the reactants' and products' complexes, and a metal's uptake of water are all taken to be fast.", "barriers_and_rates": "The barrier is the largest rise in free energy along the path, from the separate reactants, their complex, or any intermediate that is reached before that rise's top. B3LYP-D4, with estimated thermal terms, judges which minima off the path are so reached. But where such a minimum seemed deep enough to raise the barrier, and its way in lay within about 30 kJ/mol of that top, ωB97M-V at 25 °C settles it for all methods. Every method's barrier is along the path that is lowest by ωB97M-V, which needn't be its own lowest. Rates are Eyring's, with no tunnelling or recrossing. The continuum is that of pure water at 25 °C at every temperature, which is a rough stand-in for a hot or concentrated bath, and its own entropy is counted in the energy. Bringing molecules together costs a gas's entropy here, so a barrier from the separate reactants probably grows too fast with temperature, by roughly 15 kJ/mol in 100 K, and these rates give no reliable activation energy."}, "known_errors": "These calculations missed their check against measurements, in every method. On 31 measured rates of molecules in water, ωB97M-V's barriers are 13 kJ/mol (17%) off on average, which is over a hundredfold in rate. It orders 49 of 53 clearly different pairs of molecules' rates rightly, but its differences are about as far off as the measured ones are large. Against 19 etch rates of Si, Ge and their compounds, each taken as one site's barrier, it's 27 kJ/mol (30%) off, and orders only 16 of 21 clear pairs rightly, so it doesn't predict selectivities. Its 22 activation energies are 30 kJ/mol (51%) too low on average. No molecule tested an oxidation, fluoride's attack on Si, or any bond of Si or Ge but Si–O, and nothing tested HfO₂, ZrO₂, a low-k film or any III–V compound but AlN. For metals, ωB97M-V's barriers are 15 kJ/mol (29%) too low on average for eight exchanges on dissolved Al and Ga. Against nine etch rates of metals' oxides they are 44 (54%) too low, and order only 8 of 14 clear pairs rightly. The continuum alone hydrates a small ion too weakly, so with few waters the separate reactants lie too high, by tens of kJ/mol where there are none, and the levels above them are too low. The barrier can still be much higher, with so little water to carry a proton or hydrate the group that leaves. In our own tests, three new searches in place of the one, with an earlier and less thorough way of following them up, moved 102 barriers by 4 kJ/mol (6%) on average, 13 of them by over 10, and by at most 26. Converging and vibrating the structures again in a triple-zeta basis on every atom moved 21 smaller cases' barriers by 1.2 kJ/mol (1.4%) on average, and by at most 4. The forces leave out the grid's response. Adding it, on a finer grid, moved 34 structures' free energies by 0.3 kJ/mol on average (0.4% of a typical barrier), and by at most 3.", "separate_reactants": {"about": "The zero of every level is the cluster alone at 1 mol/L, and the etchant together with its waters at 1 mol/L, each in the continuum. Its metal has taken up no more water there, so the other levels include any that it then binds.", "cluster": {"centre": "Hf6", "centre's_charge": 1.86, "centre's_neighbours": [{"atoms": "Hf6–O5", "group": "O(Hf), which leaves", "length_ang": 1.968, "bond_order": 0.92, "charge": -0.86, "hydrogen_bonds_accepted": 0}, {"atoms": "Hf6–O7", "group": "OH", "length_ang": 1.984, "bond_order": 0.88, "charge": -0.87, "hydrogen_bonds_accepted": 0, "angle_from_the_leaving_atom": 113}, {"atoms": "Hf6–O8", "group": "OH", "length_ang": 2.009, "bond_order": 0.8, "charge": -0.87, "hydrogen_bonds_accepted": 1, "angle_from_the_leaving_atom": 103}, {"atoms": "Hf6–O9", "group": "OH", "length_ang": 1.998, "bond_order": 0.85, "charge": -0.88, "hydrogen_bonds_accepted": 0, "angle_from_the_leaving_atom": 109}], "highest_filled_eV": -10.87, "lowest_empty_eV": 0.514}, "etchant_with_its_waters": {"molecules": "HF₂⁻ + H₂O", "highest_filled_eV": -11.22, "imaginary_modes_counted_as_real_per_cm": ["16i"]}}, "mechanism": "binding first: the metal takes a new group, beside its waters or in place of one, and the bond breaks afterwards", "lowest_path_found": [{"point": "the reactants' complex", "molecules": "Hf₂H₉O₈⁺ + 2 F⁻", "free_energy_at_25_C_kJ_per_mol": {"ωB97M-V": -7.2, "PBE0-D3(BJ)": -4.3, "r²SCAN-D4": -18.1, "LC-ωPBE-D3(BJ)": -4.4, "ωB97M-V in C-PCM": -19.1}, "energy_without_thermal_terms_by_ωB97M-V_kJ_per_mol": -85.3, "centre": "Hf6", "centre's_charge": 1.83, "centre's_neighbours": [{"atoms": "Hf6–O5", "group": "O(Hf), which leaves", "length_ang": 1.994, "bond_order": 0.84, "charge": -0.87, "hydrogen_bonds_accepted": 0}, {"atoms": "Hf6–O7", "group": "OH", "length_ang": 2.007, "bond_order": 0.86, "charge": -0.88, "hydrogen_bonds_accepted": 0, "angle_from_the_leaving_atom": 114}, {"atoms": "Hf6–O8", "group": "OH", "length_ang": 1.982, "bond_order": 0.9, "charge": -0.91, "hydrogen_bonds_accepted": 0, "angle_from_the_leaving_atom": 107}, {"atoms": "Hf6–O9", "group": "OH", "length_ang": 1.984, "bond_order": 0.88, "charge": -0.91, "hydrogen_bonds_accepted": 0, "angle_from_the_leaving_atom": 106}]}, {"point": "saddle 1", "what": "Between the two ends of its descents, Hf6–F10 forms.", "unstable_mode_per_cm": "92i", "that_mode_mostly_changes": ["Hf6–F10"], "free_energy_at_25_C_kJ_per_mol": {"ωB97M-V": -10.2, "PBE0-D3(BJ)": -1.0, "r²SCAN-D4": -16.3, "LC-ωPBE-D3(BJ)": -0.7, "ωB97M-V in C-PCM": -32.5}, "energy_without_thermal_terms_by_ωB97M-V_kJ_per_mol": -84.8, "note": "By ωB97M-V, with the thermal terms, it lies under a neighbouring minimum, and so is no barrier from that side.", "centre": "Hf6", "centre's_charge": 1.81, "centre's_neighbours": [{"atoms": "Hf6–O5", "group": "O(Hf), which leaves", "length_ang": 1.96, "bond_order": 0.93, "charge": -0.87, "hydrogen_bonds_accepted": 0}, {"atoms": "Hf6–O7", "group": "OH", "length_ang": 1.994, "bond_order": 0.89, "charge": -0.86, "hydrogen_bonds_accepted": 0, "angle_from_the_leaving_atom": 110}, {"atoms": "Hf6–O8", "group": "OH", "length_ang": 2.014, "bond_order": 0.8, "charge": -0.91, "hydrogen_bonds_accepted": 0, "angle_from_the_leaving_atom": 112}, {"atoms": "Hf6–O9", "group": "OH", "length_ang": 2.003, "bond_order": 0.83, "charge": -0.9, "hydrogen_bonds_accepted": 0, "angle_from_the_leaving_atom": 110}, {"atoms": "Hf6–F10", "group": "F", "length_ang": 3.071, "bond_order": 0.07, "charge": -0.61, "hydrogen_bonds_accepted": 2, "angle_from_the_leaving_atom": 80}]}, {"point": "intermediate 1", "what": "an intermediate with the bond whole, and a new group other than water on the metal", "molecules": "Hf₂H₉O₈F + F⁻", "free_energy_at_25_C_kJ_per_mol": {"ωB97M-V": -76.0, "PBE0-D3(BJ)": -59.7, "r²SCAN-D4": -78.0, "LC-ωPBE-D3(BJ)": -67.8, "ωB97M-V in C-PCM": -105.6}, "energy_without_thermal_terms_by_ωB97M-V_kJ_per_mol": -160.0, "centre": "Hf6", "centre's_charge": 1.82, "centre's_neighbours": [{"atoms": "Hf6–O5", "group": "O(Hf), which leaves", "length_ang": 1.961, "bond_order": 0.93, "charge": -0.88, "hydrogen_bonds_accepted": 0}, {"atoms": "Hf6–O7", "group": "OH₂", "length_ang": 2.276, "bond_order": 0.35, "charge": -0.74, "hydrogen_bonds_accepted": 0, "angle_from_the_leaving_atom": 94}, {"atoms": "Hf6–O8", "group": "OH", "length_ang": 2.043, "bond_order": 0.71, "charge": -0.89, "hydrogen_bonds_accepted": 1, "angle_from_the_leaving_atom": 104}, {"atoms": "Hf6–O9", "group": "OH", "length_ang": 2.017, "bond_order": 0.82, "charge": -0.88, "hydrogen_bonds_accepted": 0, "angle_from_the_leaving_atom": 102}, {"atoms": "Hf6–F10", "group": "F", "length_ang": 2.008, "bond_order": 0.65, "charge": -0.6, "hydrogen_bonds_accepted": 0, "angle_from_the_leaving_atom": 118}]}, {"point": "saddle 2", "what": "Between the two ends of its descents, Hf6–F10 forms.", "unstable_mode_per_cm": "90i", "that_mode_mostly_changes": ["Hf6–F10"], "free_energy_at_25_C_kJ_per_mol": {"ωB97M-V": -53.3, "PBE0-D3(BJ)": -36.6, "r²SCAN-D4": -55.7, "LC-ωPBE-D3(BJ)": -45.4, "ωB97M-V in C-PCM": -86.1}, "energy_without_thermal_terms_by_ωB97M-V_kJ_per_mol": -135.1, "centre": "Hf6", "centre's_charge": 1.79, "centre's_neighbours": [{"atoms": "Hf6–O5", "group": "O(Hf), which leaves", "length_ang": 2.0, "bond_order": 0.83, "charge": -0.88, "hydrogen_bonds_accepted": 0}, {"atoms": "Hf6–O7", "group": "OH", "length_ang": 2.025, "bond_order": 0.79, "charge": -0.93, "hydrogen_bonds_accepted": 0, "angle_from_the_leaving_atom": 133}, {"atoms": "Hf6–O8", "group": "OH", "length_ang": 1.997, "bond_order": 0.86, "charge": -0.87, "hydrogen_bonds_accepted": 0, "angle_from_the_leaving_atom": 116}, {"atoms": "Hf6–O9", "group": "OH₂", "length_ang": 2.306, "bond_order": 0.33, "charge": -0.72, "hydrogen_bonds_accepted": 0, "angle_from_the_leaving_atom": 84}, {"atoms": "Hf6–F10", "group": "F", "length_ang": 3.124, "bond_order": 0.07, "charge": -0.72, "hydrogen_bonds_accepted": 2, "angle_from_the_leaving_atom": 75}, {"atoms": "Hf6–F11", "group": "F", "length_ang": 2.006, "bond_order": 0.65, "charge": -0.6, "hydrogen_bonds_accepted": 0, "angle_from_the_leaving_atom": 93}]}, {"point": "intermediate 2", "what": "an intermediate with the bond whole, and a new group other than water on the metal", "molecules": "Hf₂H₉O₈F₂⁻", "free_energy_at_25_C_kJ_per_mol": {"ωB97M-V": -136.9, "PBE0-D3(BJ)": -109.9, "r²SCAN-D4": -132.8, "LC-ωPBE-D3(BJ)": -126.3, "ωB97M-V in C-PCM": -181.2}, "energy_without_thermal_terms_by_ωB97M-V_kJ_per_mol": -221.0, "centre": "Hf6", "centre's_charge": 1.73, "centre's_neighbours": [{"atoms": "Hf6–O5", "group": "O(Hf), which leaves", "length_ang": 2.041, "bond_order": 0.74, "charge": -0.89, "hydrogen_bonds_accepted": 0}, {"atoms": "Hf6–O7", "group": "OH", "length_ang": 2.109, "bond_order": 0.59, "charge": -0.88, "hydrogen_bonds_accepted": 1, "angle_from_the_leaving_atom": 88}, {"atoms": "Hf6–O8", "group": "OH₂", "length_ang": 2.342, "bond_order": 0.3, "charge": -0.72, "hydrogen_bonds_accepted": 0, "angle_from_the_leaving_atom": 84}, {"atoms": "Hf6–O9", "group": "OH", "length_ang": 2.032, "bond_order": 0.79, "charge": -0.9, "hydrogen_bonds_accepted": 0, "angle_from_the_leaving_atom": 100}, {"atoms": "Hf6–F10", "group": "F", "length_ang": 2.032, "bond_order": 0.61, "charge": -0.62, "hydrogen_bonds_accepted": 0, "angle_from_the_leaving_atom": 94}, {"atoms": "Hf6–F11", "group": "F", "length_ang": 2.046, "bond_order": 0.57, "charge": -0.64, "hydrogen_bonds_accepted": 0, "angle_from_the_leaving_atom": 162}]}, {"point": "saddle 3", "what": "Between the two ends of its descents, H18 moves from O9 to O5.", "unstable_mode_per_cm": "1249i", "that_mode_mostly_changes": ["O9–H18", "O5–H18"], "free_energy_at_25_C_kJ_per_mol": {"ωB97M-V": -84.3, "PBE0-D3(BJ)": -62.4, "r²SCAN-D4": -85.9, "LC-ωPBE-D3(BJ)": -78.5, "ωB97M-V in C-PCM": -130.5}, "energy_without_thermal_terms_by_ωB97M-V_kJ_per_mol": -152.7, "centre": "Hf6", "centre's_charge": 1.78, "centre's_neighbours": [{"atoms": "Hf6–O5", "group": "OH(Hf), which leaves", "length_ang": 2.19, "bond_order": 0.44, "charge": -0.88, "hydrogen_bonds_accepted": 0}, {"atoms": "Hf6–O7", "group": "OH", "length_ang": 2.034, "bond_order": 0.79, "charge": -0.89, "hydrogen_bonds_accepted": 0, "angle_from_the_leaving_atom": 159}, {"atoms": "Hf6–O8", "group": "OH", "length_ang": 2.068, "bond_order": 0.67, "charge": -0.86, "hydrogen_bonds_accepted": 1, "angle_from_the_leaving_atom": 93}, {"atoms": "Hf6–O9", "group": "OH", "length_ang": 2.264, "bond_order": 0.38, "charge": -0.85, "hydrogen_bonds_accepted": 1, "angle_from_the_leaving_atom": 63}, {"atoms": "Hf6–F10", "group": "F", "length_ang": 2.019, "bond_order": 0.62, "charge": -0.62, "hydrogen_bonds_accepted": 0, "angle_from_the_leaving_atom": 90}, {"atoms": "Hf6–F11", "group": "F", "length_ang": 2.02, "bond_order": 0.61, "charge": -0.62, "hydrogen_bonds_accepted": 0, "angle_from_the_leaving_atom": 90}], "other_changing_bonds": [{"atoms": "O5–H18", "length_ang": 1.204, "bond_order": 0.41}, {"atoms": "O9–H18", "length_ang": 1.23, "bond_order": 0.39}]}, {"point": "intermediate 3", "what": "an intermediate with the bond whole, and a new group other than water on the metal", "molecules": "Hf₂H₉O₈F₂⁻", "free_energy_at_25_C_kJ_per_mol": {"ωB97M-V": -145.9, "PBE0-D3(BJ)": -116.2, "r²SCAN-D4": -137.9, "LC-ωPBE-D3(BJ)": -136.2, "ωB97M-V in C-PCM": -191.6}, "energy_without_thermal_terms_by_ωB97M-V_kJ_per_mol": -222.5, "centre": "Hf6", "centre's_charge": 1.78, "centre's_neighbours": [{"atoms": "Hf6–O5", "group": "OH(Hf), which leaves", "length_ang": 2.157, "bond_order": 0.49, "charge": -0.82, "hydrogen_bonds_accepted": 0}, {"atoms": "Hf6–O7", "group": "OH", "length_ang": 2.019, "bond_order": 0.82, "charge": -0.89, "hydrogen_bonds_accepted": 0, "angle_from_the_leaving_atom": 97}, {"atoms": "Hf6–O8", "group": "OH", "length_ang": 2.063, "bond_order": 0.69, "charge": -0.89, "hydrogen_bonds_accepted": 1, "angle_from_the_leaving_atom": 88}, {"atoms": "Hf6–O9", "group": "OH₂", "length_ang": 2.308, "bond_order": 0.32, "charge": -0.73, "hydrogen_bonds_accepted": 0, "angle_from_the_leaving_atom": 81}, {"atoms": "Hf6–F10", "group": "F", "length_ang": 2.014, "bond_order": 0.64, "charge": -0.61, "hydrogen_bonds_accepted": 0, "angle_from_the_leaving_atom": 164}, {"atoms": "Hf6–F11", "group": "F", "length_ang": 2.034, "bond_order": 0.6, "charge": -0.62, "hydrogen_bonds_accepted": 0, "angle_from_the_leaving_atom": 89}], "imaginary_modes_counted_as_real_per_cm": ["6i"]}, {"point": "saddle 4", "what": "Between the two ends of its descents, Hf6–O5 breaks.", "unstable_mode_per_cm": "89i", "that_mode_mostly_changes": ["O5–Hf6"], "free_energy_at_25_C_kJ_per_mol": {"ωB97M-V": -82.9, "PBE0-D3(BJ)": -61.6, "r²SCAN-D4": -82.0, "LC-ωPBE-D3(BJ)": -74.0, "ωB97M-V in C-PCM": -117.1}, "energy_without_thermal_terms_by_ωB97M-V_kJ_per_mol": -162.1, "centre": "Hf6", "centre's_charge": 1.81, "centre's_neighbours": [{"atoms": "Hf6–O5", "group": "OH(Hf), which leaves", "length_ang": 3.251, "bond_order": 0.05, "charge": -0.86, "hydrogen_bonds_accepted": 0}, {"atoms": "Hf6–O7", "group": "OH", "length_ang": 1.995, "bond_order": 0.85, "charge": -0.9, "hydrogen_bonds_accepted": 0, "angle_from_the_leaving_atom": 80}, {"atoms": "Hf6–O8", "group": "OH", "length_ang": 2.004, "bond_order": 0.86, "charge": -0.87, "hydrogen_bonds_accepted": 0, "angle_from_the_leaving_atom": 171}, {"atoms": "Hf6–O9", "group": "OH", "length_ang": 2.104, "bond_order": 0.59, "charge": -0.88, "hydrogen_bonds_accepted": 1, "angle_from_the_leaving_atom": 85}, {"atoms": "Hf6–F10", "group": "F", "length_ang": 2.04, "bond_order": 0.56, "charge": -0.62, "hydrogen_bonds_accepted": 1, "angle_from_the_leaving_atom": 58}, {"atoms": "Hf6–F11", "group": "F", "length_ang": 2.029, "bond_order": 0.61, "charge": -0.62, "hydrogen_bonds_accepted": 0, "angle_from_the_leaving_atom": 85}]}, {"point": "the products' complex", "molecules": "HfH₆O₅ + HfH₃O₃F₂⁻", "free_energy_at_25_C_kJ_per_mol": {"ωB97M-V": -92.8, "PBE0-D3(BJ)": -76.4, "r²SCAN-D4": -92.7, "LC-ωPBE-D3(BJ)": -86.2, "ωB97M-V in C-PCM": -127.4}, "energy_without_thermal_terms_by_ωB97M-V_kJ_per_mol": -167.1, "centre": "Hf6", "centre's_charge": 1.85, "centre's_neighbours": [{"atoms": "Hf6–O5", "group": "OH(Hf), which leaves", "length_ang": 3.936, "bond_order": 0, "charge": -0.9, "hydrogen_bonds_accepted": 0}, {"atoms": "Hf6–O7", "group": "OH", "length_ang": 2.051, "bond_order": 0.7, "charge": -0.89, "hydrogen_bonds_accepted": 1}, {"atoms": "Hf6–O8", "group": "OH", "length_ang": 1.977, "bond_order": 0.89, "charge": -0.9, "hydrogen_bonds_accepted": 0}, {"atoms": "Hf6–O9", "group": "OH", "length_ang": 2.085, "bond_order": 0.63, "charge": -0.87, "hydrogen_bonds_accepted": 1}, {"atoms": "Hf6–F10", "group": "F", "length_ang": 2.028, "bond_order": 0.62, "charge": -0.62, "hydrogen_bonds_accepted": 0}, {"atoms": "Hf6–F11", "group": "F", "length_ang": 2.014, "bond_order": 0.64, "charge": -0.61, "hydrogen_bonds_accepted": 0}], "imaginary_modes_counted_as_real_per_cm": ["20i"]}], "barrier": {"at_25_C_kJ_per_mol": {"ωB97M-V": 63.0, "PBE0-D3(BJ)": 54.7, "r²SCAN-D4": 55.9, "LC-ωPBE-D3(BJ)": 62.2, "ωB97M-V in C-PCM": 74.5}, "range_over_the_methods_kJ_per_mol": 19.8, "that_range_as_percent_of_ωB97M-V's_barrier": 31, "by_ωB97M-V_it_runs": "from intermediate 3 to saddle 4", "its_parts_by_ωB97M-V_kJ_per_mol": {"energy_in_a_vacuum": 75.8, "the_continuum": -15.4, "zero_point_energy": -1.6, "thermal_enthalpy": -2.8, "minus_T_times_entropy": 7.0}, "the_same_rise_by_the_structures'_B3LYP-D4_kJ_per_mol": 51.8}, "rates": [{"celsius": 25, "barrier_by_ωB97M-V_kJ_per_mol": 63.0, "log10_of_the_rate_per_second_with_1_mol_per_L_of_etchant": {"ωB97M-V": 1.8, "PBE0-D3(BJ)": 3.2, "r²SCAN-D4": 3.0, "LC-ωPBE-D3(BJ)": 1.9, "ωB97M-V in C-PCM": -0.3}}, {"celsius": 80, "barrier_by_ωB97M-V_kJ_per_mol": 64.3, "log10_of_the_rate_per_second_with_1_mol_per_L_of_etchant": {"ωB97M-V": 3.4, "PBE0-D3(BJ)": 4.6, "r²SCAN-D4": 4.4, "LC-ωPBE-D3(BJ)": 3.5, "ωB97M-V in C-PCM": 1.6}}], "net_reaction": {"about": "That bond's reaction with the neutral reagent, between separate molecules in the continuum with no explicit water, each at 1 mol/L but for water, which is pure. Against eight measured equilibria, ωB97M-V's net reactions are 28 kJ/mol (109%) too favourable for the four in which HF replaces a borate's OH, and 6 (47%) off on average for the rest. Against the NBS tables (Wagman et al., J. Phys. Chem. Ref. Data 11, Suppl. 2, 1982), ωB97M-V in SMD hydrates a lone HF 14 kJ/mol (43%) too weakly, and a water 4 kJ/mol (16%) too strongly, which by itself makes the side with HF too high.", "smiles": "F + [OH][Hf]([OH])([OH])[O][Hf]([OH])([OH])[OH] >> [OH][Hf]([OH])([OH])[F] + [OH][Hf]([OH])([OH])[OH]", "free_energy_at_25_C_kJ_per_mol": {"ωB97M-V": -49.7, "PBE0-D3(BJ)": -47.3, "r²SCAN-D4": -50.1, "LC-ωPBE-D3(BJ)": -52.9, "CCSD(T)": -40.8, "ωB97M-V in C-PCM": -46.7}, "energy_without_thermal_terms_by_ωB97M-V_kJ_per_mol": -29.5}, "other_saddles_or_held_points": {"about": "These are the structures' own B3LYP-D4 energies, with no thermal terms, above the reactants' complex. None is on the paths above.", "list": [{"between": ["the products' complex", "an intermediate with the bond whole, and a new group other than water on the metal"], "is_a_saddle": true, "energy_kJ_per_mol": -51.2, "changing_bonds_ang": ["O–Hf 2.78"]}]}, "starts_in_the_search": 9250, "series": ["M(OH)₃–OM(OH)₃, in which what changes is the element M", "Hf(OH)₃ bound to a metal through O, in which what changes is the group that leaves", "Hf(OH)₃–OHf(OH)₃ with each etchant"], "structures_ang": {"the separate cluster": ["O -1.800 1.002 2.934", "Hf -0.548 -0.175 1.911", "O -1.511 -1.560 0.855", "O 0.728 -0.978 3.224", "O 0.408 0.819 0.498", "Hf 0.603 0.547 -1.441", "O 2.437 0.015 -1.981", "O -0.698 -0.933 -1.832", "O 0.066 2.229 -2.377", "H -2.575 1.449 2.565", "H -1.360 -1.530 -0.115", "H 1.362 -1.684 3.034", "H 3.184 -0.222 -1.414", "H -0.691 -1.492 -2.621", "H 0.396 2.512 -3.241"], "the reactants' complex": ["O -1.874 -0.136 -1.596", "Hf -0.997 1.346 -0.158", "O -0.097 3.125 0.082", "O -2.876 1.955 0.138", "O -0.521 0.239 1.391", "Hf 0.770 -1.247 1.706", "O 0.635 -2.076 3.529", "O 2.589 -0.487 1.498", "O 0.435 -2.569 0.265", "F 2.890 1.066 -0.595", "F -0.036 -1.653 -2.199", "O 0.659 0.753 -1.452", "H -2.718 -0.551 -1.360", "H 0.854 3.287 0.014", "H -3.716 1.917 -0.336", "H -0.085 -2.649 3.826", "H 2.776 0.107 0.720", "H 0.280 -2.289 -0.672", "H -1.213 -0.870 -1.896", "H 0.594 -0.171 -1.816", "H 1.651 0.902 -1.088"], "saddle 1": ["O -1.804 -0.271 -1.726", "Hf -1.391 1.156 -0.380", "O -1.626 3.093 -0.961", "O -3.173 1.079 0.574", "O -0.179 0.586 1.101", "Hf 0.910 -0.894 1.783", "O 0.700 -1.051 3.759", "O 2.875 -0.573 1.487", "O 0.251 -2.625 1.020", "F 1.870 -0.803 -1.133", "F 0.239 -2.266 -1.836", "O 0.660 1.445 -1.451", "H -1.182 -1.012 -1.859", "H -0.890 3.618 -1.305", "H -3.442 1.637 1.317", "H 0.094 -0.535 4.310", "H 3.112 -0.559 0.545", "H 0.119 -2.714 0.059", "H 1.019 -1.597 -1.533", "H 0.629 1.676 -2.392", "H 1.207 0.610 -1.379"], "intermediate 1": ["O -1.622 -2.109 1.031", "Hf -1.602 -0.867 -0.558", "O -3.080 0.449 -1.018", "O -2.174 -2.271 -1.890", "O 0.227 -0.428 -1.242", "Hf 1.843 0.547 -0.712", "O 2.015 -0.528 1.287", "O 1.161 2.052 0.489", "O 2.201 1.689 -2.336", "F 3.613 -0.373 -0.949", "F 0.068 -0.829 2.801", "O -1.152 0.697 1.145", "H -1.055 -1.859 1.792", "H -3.288 1.215 -0.466", "H -2.423 -2.147 -2.816", "H 1.226 -0.670 1.933", "H 1.104 2.959 0.154", "H 1.545 2.256 -2.767", "H 2.573 -1.319 1.335", "H -0.455 1.354 0.894", "H -0.725 0.182 1.893"], "saddle 2": ["O 0.883 -2.779 2.090", "Hf 0.993 -1.035 1.029", "O 1.229 0.903 1.695", "O -1.109 -0.743 1.776", "O 0.269 -0.808 -0.795", "Hf -0.587 0.518 -2.023", "O -2.344 1.522 -1.954", "O 0.628 1.383 -3.351", "O 0.070 2.044 -0.423", "F -2.746 -0.026 0.169", "F -1.292 -0.910 -3.242", "O 2.934 -1.365 0.575", "H 0.056 -3.137 2.440", "H 2.124 1.254 1.813", "H -1.512 -1.369 2.394", "H -2.841 1.201 -1.171", "H 1.581 1.229 -3.421", "H -0.575 2.720 -0.167", "H 3.584 -1.885 1.067", "H 0.508 1.712 0.419", "H -1.855 -0.431 1.080"], "intermediate 2": ["O -1.516 -1.477 1.170", "Hf -0.246 0.029 1.803", "O -1.605 1.080 2.867", "O 1.138 0.042 3.303", "O -0.044 1.192 0.245", "Hf -0.049 1.016 -1.789", "O 1.459 -0.444 -1.582", "O -1.600 -0.694 -1.391", "O 1.194 2.544 -2.287", "F -1.679 2.208 -2.025", "F -0.351 0.302 -3.682", "O 1.279 -1.374 0.784", "H -2.411 -1.512 1.538", "H -1.786 1.006 3.814", "H 2.042 -0.292 3.233", "H 1.668 -1.059 -2.298", "H -1.631 -1.079 -0.465", "H 2.156 2.464 -2.228", "H 1.419 -1.072 -0.191", "H -1.593 -1.442 -2.007", "H 2.157 -1.438 1.187"], "saddle 3": ["O 0.844 -2.890 -1.876", "Hf -0.148 -1.944 -0.388", "O -1.934 -2.683 -0.938", "O -0.057 -2.746 1.472", "O -0.587 0.005 -0.493", "Hf -0.017 1.994 0.228", "O -0.071 4.011 0.478", "O 1.632 1.260 1.236", "O -1.873 1.864 -1.061", "F 1.144 2.268 -1.401", "F -1.208 1.739 1.839", "O 1.919 -1.111 0.186", "H 1.767 -2.699 -2.089", "H -2.815 -2.416 -0.643", "H -0.757 -3.347 1.765", "H -0.657 4.452 1.108", "H 1.600 1.193 2.202", "H -1.417 0.724 -0.988", "H 1.894 -0.212 0.652", "H -1.799 2.215 -1.962", "H 2.539 -1.677 0.670"], "intermediate 3": ["O -1.951 0.811 0.770", "Hf -0.609 -0.428 1.739", "O 1.236 0.317 1.961", "O -0.898 -2.438 1.940", "O -0.073 -1.003 -0.320", "Hf 0.853 0.062 -1.952", "O 2.140 -1.396 -2.495", "O 2.138 0.900 -0.573", "O -0.744 1.626 -1.376", "F 1.333 1.447 -3.332", "F -0.619 -0.635 -3.171", "O -1.232 0.019 3.599", "H -2.467 1.444 1.291", "H 1.675 0.556 1.106", "H -1.214 -2.785 2.786", "H 1.949 -2.073 -3.158", "H 2.494 1.797 -0.636", "H -0.433 2.538 -1.266", "H -1.958 -0.252 4.174", "H -0.358 -1.900 -0.550", "H -1.263 1.392 -0.536"], "saddle 4": ["O 2.019 2.988 0.046", "Hf 1.594 1.069 -0.360", "O 3.454 0.533 -0.965", "O 0.179 1.419 -1.790", "O 0.860 0.640 1.445", "Hf -2.045 -0.776 1.088", "O -2.102 0.504 -0.441", "O -3.781 -1.776 1.146", "O -1.005 -2.149 -0.121", "F -0.728 -1.342 2.539", "F -2.695 0.595 2.435", "O 1.217 -1.110 -0.858", "H 2.492 3.647 -0.479", "H 4.131 1.217 -1.069", "H 0.038 2.332 -2.078", "H -1.342 0.850 -0.959", "H 0.652 -0.157 1.958", "H -0.765 -2.999 0.276", "H 1.463 -1.441 -1.735", "H -3.961 -2.495 0.523", "H 0.323 -1.547 -0.599"], "the products' complex": ["O 1.937 -1.018 0.069", "Hf 0.870 -0.421 1.712", "O 1.840 0.575 3.189", "O 0.879 -2.219 2.621", "O -1.093 -0.147 1.600", "Hf -1.315 0.226 -2.312", "O -2.583 0.107 -0.705", "O 0.233 -0.986 -2.104", "O -0.506 1.910 -1.386", "F -2.502 -1.085 -3.304", "F -1.298 1.285 -4.025", "O 0.995 1.609 0.670", "H 2.338 -1.899 0.087", "H 2.155 0.092 3.966", "H 0.140 -2.823 2.769", "H -3.280 -0.565 -0.709", "H 0.860 -0.986 -1.340", "H 1.883 1.918 0.432", "H 0.404 1.754 -0.156", "H -0.312 2.731 -1.859", "H -1.643 -0.057 0.785"]}, "run_times": ["search by a learned potential (OrbMol-v2) plus a model of solvation, 5 runs (6 to 21 atoms): 59 to 1,953 s each on 16 vCPUs (AMD EPYC, Intel Xeon).", "convergence of saddles, with the descents to their ends, by B3LYP-D4 in C-PCM water, in PySCF, 9 runs (21 atoms): 457 to 2,145 s each on 8 vCPUs (AMD EPYC, Intel Xeon).", "relaxation of the lowest candidates by B3LYP-D4 in C-PCM water, in PySCF, 6 runs (15 to 21 atoms): 427 to 741 s each on 8 vCPUs (AMD EPYC, Intel Xeon).", "vibrations by B3LYP-D4 in C-PCM water, in PySCF, 10 runs (15 to 21 atoms): 311 to 1,366 s each on 16 vCPUs (AMD EPYC, Intel Xeon).", "def2-TZVPD single points in PySCF, in four functionals in SMD water, and in ωB97M-V also in C-PCM and a vacuum, 18 runs (2 to 21 atoms): 11 to 1,399 s each on 4 vCPUs (AMD EPYC, Intel Xeon).", "search by a learned potential (OrbMol-v2) plus a model of solvation, 4 runs (2 to 9 atoms): 11 to 308 s each on 4 vCPUs (AMD EPYC).", "relaxation of the lowest candidates by B3LYP-D4 in C-PCM water, in PySCF, 6 runs (2 to 9 atoms): 12 to 189 s each on 4 vCPUs (AMD EPYC).", "vibrations by B3LYP-D4 in C-PCM water, in PySCF, 6 runs (2 to 9 atoms): 7 to 174 s each on 4 vCPUs (AMD EPYC)."]}